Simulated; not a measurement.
{"formula": "AgZnIrF6", "space_group": "P-31c", "property": "Bader charges", "method": {"name": "r²SCAN, with Bader's analysis of the density", "program": "our DFT code", "known_error": "In our tests on over 100 crystals, our DFT code's and VASP's mean charges of an element differed by 0.01 e in the median, and by about 0.3 e at most, in perchlorates, where our DFT code's match a calculation with all the electrons."}, "notes": ["A Bader charge is not an oxidation state: in a salt it's usually smaller, and in an alloy it also counts how the atoms share the space.", "Our own script averages the atoms' charges, and gives any maximum of the density on a bond between two like atoms of a non-metal or metalloid to those atoms.", "The values leave out spin–orbit coupling.", "The remaining notes are on the crystal's structure and ground state.", "r²SCAN puts Cu's and Ag's filled d levels too high, so such a compound's gap is typically 1 to 2 eV too narrow, and can close.", "With spin–orbit coupling a gap in r²SCAN is usually too narrow, so it needn't be nearer the real one than the gap without."], "structure": {"cell": {"a": 5.398, "c": 10.194}, "sites": [["Ag", "2b", 0, 0, 0], ["Zn", "2c", "1/3", "2/3", 0.25], ["Ir", "2d", "2/3", "1/3", 0.25], ["F", "12i", 0.0036, 0.359, 0.6471]], "relaxed_in": "r²SCAN", "starting_structure": "a calculated one from the Alexandria database"}, "values": {"mean_charges_e": {"Ag": 0.85, "Zn": 1.51, "Ir": 1.71, "F": -0.68}, "mean_basin_volumes_Å3": {"Ag": 20.3, "Zn": 8.9, "Ir": 14.5, "F": 14.0}}, "ground_state": {"method": "r²SCAN", "program": "our DFT code", "energy_above_hull_meV_per_atom": 48, "magnetic_order": "none"}, "run_times": {"this_property": ["Our DFT code, r²SCAN single point with Bader charges (18 atoms, 196 k-points): 23 s on 4 vCPUs (AMD EPYC)."]}}